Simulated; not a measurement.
{"material": "amorphous Ge₃₀Te₃₆Se₃₄", "nominal_atomic_percent": {"Ge": 30.0, "Se": 34.0, "Te": 36.0}, "how_its_cells_were_made": "A learned potential (a NEP) cooled 6 melts of about 100 atoms (starting temperature 1200 K) at 0.7 K/ps, under 0.3 GPa, and another, PET-MAD, annealed them. VASP, in r²SCAN+rVV10 without spin, then relaxed each glass's atoms and volume at 0 K. The melts were cooled under a load, which was chosen to bring six trial glasses near their measured densities. So fast a quench leaves more disorder than a real glass has, and the composition may really crystallise or unmix.", "cell": "Number 6 of 6. One cell's values scatter about the glass's.", "atoms_in_the_cell": {"Ge": 30, "Se": 34, "Te": 36}, "structure": {"method": "A learned potential's quench, last relaxed in r²SCAN+rVV10 by our DFT code.", "cubic_cell_side_angstrom": 14.839, "positions_angstrom": {"Ge": [[11.7, 3.89, 4.88], [13.76, 6.0, 7.33], [3.72, 0.55, 8.53], [7.01, 9.66, 11.49], [9.36, 10.19, 10.92], [6.13, 14.14, 4.04], [10.74, 4.35, 8.22], [2.61, 14.5, 2.94], [12.3, 5.48, 2.08], [12.55, 2.37, 11.3], [3.46, 10.01, 12.29], [8.12, 7.09, 9.16], [0.53, 14.55, 9.75], [1.62, 7.07, 12.7], [9.39, 0.76, 12.53], [3.78, 9.28, 14.61], [9.22, 6.66, 2.53], [5.02, 2.34, 3.17], [2.56, 13.48, 12.95], [3.74, 12.56, 1.79], [3.12, 9.65, 6.9], [14.59, 9.22, 6.25], [11.67, 12.52, 2.0], [8.19, 4.86, 6.01], [13.19, 12.29, 4.65], [6.43, 13.91, 7.73], [5.95, 8.31, 6.21], [5.26, 5.66, 3.6], [1.23, 3.98, 10.12], [10.22, 12.18, 14.12]], "Se": [[1.61, 10.13, 5.08], [2.09, 1.79, 7.5], [5.95, 1.37, 8.14], [9.85, 11.08, 1.37], [2.94, 6.07, 3.34], [0.02, 6.98, 5.49], [11.22, 6.21, 4.24], [13.29, 3.7, 6.71], [11.05, 0.51, 10.74], [4.17, 13.14, 7.85], [4.08, 0.34, 4.78], [5.26, 10.57, 6.48], [6.14, 8.21, 9.8], [3.08, 1.2, 1.12], [6.03, 9.53, 0.44], [2.84, 8.14, 10.97], [2.88, 7.09, 14.73], [7.69, 13.58, 5.75], [7.04, 0.96, 2.67], [5.69, 12.05, 3.03], [6.31, 4.67, 1.64], [2.16, 10.77, 8.74], [14.42, 2.13, 9.68], [11.35, 13.7, 4.05], [8.44, 13.44, 13.23], [11.05, 10.58, 12.57], [1.59, 11.46, 12.16], [8.36, 4.37, 2.79], [0.51, 6.06, 9.17], [5.27, 11.27, 11.4], [12.51, 3.17, 2.75], [11.9, 13.7, 14.8], [0.05, 13.56, 5.79], [13.84, 11.62, 2.45]], "Te": [[9.57, 2.42, 5.42], [9.87, 11.58, 8.78], [2.83, 0.57, 11.09], [0.27, 0.51, 3.89], [8.52, 8.07, 6.78], [7.1, 1.48, 11.49], [11.89, 7.56, 8.08], [14.79, 9.42, 8.84], [11.73, 4.7, 10.66], [1.1, 4.5, 12.69], [4.72, 13.49, 14.4], [7.43, 8.17, 13.58], [6.14, 8.07, 3.61], [10.05, 2.79, 14.11], [12.58, 0.19, 7.12], [10.24, 1.54, 8.09], [1.9, 3.88, 4.13], [9.77, 7.59, 11.12], [14.65, 6.48, 1.66], [7.85, 4.52, 8.8], [5.61, 4.0, 5.59], [4.23, 3.46, 13.62], [1.12, 2.81, 1.74], [3.82, 3.81, 9.49], [12.21, 10.22, 5.87], [14.03, 8.08, 12.61], [6.67, 2.18, 14.15], [2.24, 10.53, 1.43], [3.83, 7.13, 7.17], [13.9, 8.78, 0.4], [10.7, 6.08, 0.21], [12.78, 2.35, 13.9], [0.6, 14.75, 14.07], [13.98, 13.75, 11.95], [7.93, 13.3, 9.76], [4.94, 5.18, 11.62]]}}, "density": {"method": "The volume that VASP's r²SCAN+rVV10 gave after the learned potential's quench.", "known_error": "It was about 4% under the measured density in 32 chalcogenide glasses and films.", "g_per_cm3": 4.81}, "thermal_conductivity": {"method": "Calculated by the harmonic theory of Allen and Feldman, in r²SCAN+rVV10 without spin, by our plane-wave PAW DFT code. That relaxed the cell's atoms again at its volume, to 0.003 eV/Å, and found its force constants by perturbation theory, at 300 eV and Γ. They were interpolated to 4×4×4 wavevectors, with the long-ranged forces of the Born charges. A mode's diffusivity sums its couplings to the others by the heat flux, and we gave that sum's delta function a Gaussian's standard deviation of 0.33 meV, which is four spacings of the lower half of the modes. The modes have Bose–Einstein statistics, and the structure is frozen at every temperature. Anharmonicity, the long free paths of sound waves, any electrons' heat and a film's interfaces are left out.", "known_error": "It usually reads low, and it failed its check on changes. For about 35 chalcogenide glasses and films at room temperature, it gave a median of about 0.75 of the measured value, and 0.6 to 1.15 for eight in ten. Most bulk selenides read about 0.7, as did Ge₂Sb₂Te₅, the best-measured film, while one laboratory's films and two Te-rich glasses mostly read high. It followed the changes among bulk Ge–Ga–Se glasses, but among like tellurides it did worse than assuming none. Other temperatures are unchecked, and many such glasses soften or crystallise below 600 K.", "at_300_k_w_per_m_k": 0.125, "along_x_y_and_z_at_300_k_w_per_m_k": [0.118, 0.123, 0.135], "by_temperature_w_per_m_k": {"100 K": 0.116, "150 K": 0.121, "200 K": 0.124, "250 K": 0.125, "300 K": 0.125, "400 K": 0.126, "500 K": 0.126, "600 K": 0.126}}, "dielectric_response": {"method": "Perturbation theory in r²SCAN+rVV10 by our DFT code, on one shifted k-point, with the ions' part from the harmonic modes at Γ. One soft mode can dominate that part in a cell.", "known_error": "These weren't checked against measurements, and defect levels in a quenched cell's gap can inflate them. In 99 chalcogenide cells the electronic constant was a median 6% above that of a method in VASP, and the static one 9%. In this cell, the program warned that the k-points may be too few for this response.", "electronic_dielectric_constant": 10.3, "static_dielectric_constant": 17.4, "mean_born_charges_e": {"Ge": 2.27, "Se": -1.47, "Te": -0.51}}, "run_times": ["r²SCAN+rVV10 relaxation, perturbation theory with a field and Allen–Feldman sums in our DFT code (100 atoms): 3,048 s on 16 vCPUs (AMD EPYC)."]}